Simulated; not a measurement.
{"formula": "La2Cu3InSn4", "space_group": "P-4m2", "property": "Bader charges", "method": {"name": "r²SCAN, with Bader's analysis of the density", "program": "our DFT code", "known_error": "In our tests on over 100 crystals, our DFT code's and VASP's mean charges of an element differed by 0.01 e in the median, and by about 0.3 e at most, in perchlorates, where our DFT code's match a calculation with all the electrons."}, "notes": ["Sites are numbered by element in the order of the structure's list, and are given only where an element's atoms differ by 0.05 e or more.", "A Bader charge is not an oxidation state: in a salt it's usually smaller, and in an alloy it also counts how the atoms share the space.", "Our own script averages the atoms' charges, and gives any maximum of the density on a bond between two like atoms of a non-metal or metalloid to those atoms.", "Electrons between the atoms, as in an electride, count as an atom's unless the density has a maximum there.", "The values leave out spin–orbit coupling."], "values": {"mean_charges_e": {"La": 1.49, "Cu": -0.37, "In": 0.04, "Sn": -0.47}, "charges_of_unlike_sites_e": {"Cu1": -0.23, "Cu2": -0.44, "Sn1": -0.29, "Sn2": -0.28, "Sn3": -0.66}, "mean_basin_volumes_Å3": {"La": 24.2, "Cu": 17.3, "In": 23.1, "Sn": 26.4}}, "structure": {"cell": {"a": 4.527, "c": 11.189}, "sites": [["La", "2g", 0, 0.5, 0.2589], ["Cu", "1a", 0, 0, 0], ["Cu", "2g", 0, 0.5, 0.6247], ["In", "1b", 0.5, 0.5, 0], ["Sn", "1c", 0.5, 0.5, 0.5], ["Sn", "1d", 0, 0, 0.5], ["Sn", "2g", 0, 0.5, 0.8499]], "relaxed_in": "r²SCAN", "starting_structure": "a calculated one from the Alexandria database"}, "ground_state": {"method": "r²SCAN", "program": "our DFT code", "energy_above_hull_meV_per_atom": 35, "magnetic_order": "none"}, "run_times": {"this_property": ["Our DFT code, r²SCAN single point with Bader charges (10 atoms, 384 k-points): 61 s on 4 vCPUs (Intel Xeon)."]}}